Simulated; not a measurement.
{"formula": "Y2Al2Sn", "space_group": "P4/mbm", "property": "Mössbauer parameters", "of": {"nucleus": "119Sn"}, "method": {"name": "r²SCAN", "program": "dft", "known_error": "In our tests its isomer shifts missed 27 measured ones by 0.12 mm/s on average, and its splittings were typically a quarter off, and too large for tin(II)."}, "notes": ["The parameters are for atoms at rest. Velocities are for the γ ray of 23.87 keV. The splitting has the sign of eQVzz, for the excited level's tabulated quadrupole moment Q of −132 mb (Stone, IAEA, INDC(NDS)-0833, 2021).", "The isomer shift is against CaSnO₃ or SnO₂, from the density at the nucleus by a straight line that is fitted to the measured shifts of 27 sites. How well it ranks similar crystals hasn't been tested.", "Spin–orbit coupling is left out, which can move the gradients at and beside Sn. In our tests it moved some heavy elements' by next to nothing, and Bi's in Bi₂Se₃ by over half."], "structure": {"cell": {"a": 7.249, "c": 4.507}, "sites": [["Y", "4g", 0.1716, 0.6716, 0], ["Al", "4h", 0.3754, 0.8754, 0.5], ["Sn", "2b", 0, 0, 0.5]], "relaxed_in": "r²SCAN", "starting_structure": "a calculated one from the Alexandria database"}, "values": {"sites": {"Sn": {"isomer_shift_mm_per_s": 1.73, "quadrupole_splitting_mm_per_s": 0.73, "Vzz_1e21_V_per_m2": -8.83, "asymmetry": 0, "Vzz_axis": "along c"}}}, "ground_state": {"method": "r²SCAN", "program": "dft", "energy_above_hull_meV_per_atom": 114, "magnetic_order": "none"}, "notes_on_the_results": {"notes": ["By Löwdin's projections, Sn's valence shell holds 1.26 s and 2.87 p electrons, of which the p orbital along the axis of Vzz holds 1.11 electrons, and the two across it 0.88 each on average. These counts move charge from anions to cations, so they compare only between sites with like neighbours, and to about 0.03 electron. In our tests such counts followed large changes of a gradient, but not always those of about 10%. In a few test crystals an s electron was worth about +3.6 mm/s of shift, and a p electron −0.4."]}, "run_times": {"this_property": ["r²SCAN single point with electric field gradients (10 atoms, 1,664 k-points): 11 s on 16 vCPUs (Intel Xeon).", "r²SCAN single point with electric field gradients (10 atoms, 784 k-points): 31 s on 4 vCPUs (Intel Xeon).", "r²SCAN single point (10 atoms, 350 k-points): 26 s on 4 vCPUs (Intel Xeon).", "Together these used 6.7 vCPU-minutes."]}}